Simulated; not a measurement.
{"formula": "Na3Bi2NpS6", "space_group": "C2/m", "property": "Mössbauer parameters", "of": {"nucleus": "237Np"}, "method": {"name": "r²SCAN", "program": "dft", "known_error": "In our tests its isomer shifts missed 6 measured ones by 6 mm/s on average, of a range of 92."}, "notes": ["The parameters are for atoms at rest. They are calculated with harder PAW data than usual. Velocities are for the γ ray of 59.54 keV. The coupling is eQVzz, for the ground level's tabulated quadrupole moment Q of +3886 mb (Stone, IAEA, INDC(NDS)-0833, 2021).", "The isomer shift is against NpAl₂, from the density at the nucleus by a straight line that is fitted to the measured shifts of 6 sites. So few sites, of which only one is in a metal, make the known error itself unsure. The one of Np(VI) was missed by 16 mm/s when it was left out of the fit. We haven't compared this nucleus's calculated couplings with measured ones.", "Spin–orbit coupling is left out, which can move the gradients at and beside Bi and Np. In our tests it moved some heavy elements' by next to nothing, and Bi's in Bi₂Se₃ by over half.", "The gradients are those of the magnetic state, whose order, uneven filling of the orbitals or slight distortion can give a site a gradient or an asymmetry that the structure's symmetry forbids.", "The remaining notes are on the crystal's structure and ground state.", "A partly filled 5f shell has several states in r²SCAN, and a calculation can end in one that is up to 0.1 eV per atom above the lowest, with another gap and another ranking of the magnetic orders.", "The ground state's moments on neptunium are the spins alone, without the orbital moments that spin–orbit coupling brings. The real moments on neptunium, and their order, may be quite different, or they may vanish.", "r²SCAN puts the filled 5f levels of neptunium too high and the empty ones too low, so the real gap may be much wider than r²SCAN's.", "The ground state's two gaps alone don't show whether spin–orbit coupling has inverted the bands.", "With spin–orbit coupling a gap in r²SCAN is usually too narrow, unless the bands are inverted, so it needn't be nearer the real one than the gap without.", "r²SCAN can choose the wrong magnetic order, or give one to a crystal that really has none."], "caution": "The crystal's structure or ground state is in some doubt; see the notes after the results.", "structure": {"cell": {"a": 7.035, "b": 12.183, "c": 7.113, "beta": 109.21}, "sites": [["Na", "2a", 0, 0, 0], ["Na", "4g", 0, 0.33, 0], ["Bi", "4h", 0, 0.1664, 0.5], ["Np", "2d", 0, 0.5, 0.5], ["S", "4i", 0.2469, 0, 0.7381], ["S", "8j", 0.2452, 0.3339, 0.7374]], "relaxed_in": "r²SCAN", "starting_structure": "a calculated one from the Alexandria database"}, "values": {"sites": {"Np": {"isomer_shift_mm_per_s": 22, "quadrupole_coupling_mm_per_s": null}}}, "ground_state": {"method": "r²SCAN", "program": "dft", "energy_above_hull_meV_per_atom": 2, "magnetic_order": "antiferromagnetic", "kind_of_order_is_decided_in_this_method": false}, "notes_on_the_results": {"notes": ["At Np the calculation gives a quadrupole coupling eQVzz of +2.25 mm/s, from Vzz = +1.15 at 45° to its shortest bond (to S) and η = 0.35, with Vzz in 10²¹ V/m².", "No quadrupole coupling is given as a value, since the f shell may be partly filled, and this calculation can't be relied on for which of its orbitals are filled.", "No hyperfine field is given, since at Np it usually comes mostly from the 5f electrons' orbital moment, which needs spin–orbit coupling.", "The remaining notes are on the crystal's structure and ground state.", "Its orders lie further apart than couplings of spins could put them, mostly by their fillings of the 5f orbitals, so the order is in doubt."]}, "run_times": {"this_property": ["r²SCAN single point with electric field gradients (24 atoms, 80 k-points, spin-polarised, 800 eV cutoff): 17 min on 32 vCPUs (Intel Xeon)."]}}